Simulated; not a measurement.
{"formula": "BaAsS2", "space_group": "P2_1/c", "property": "Seebeck coefficient against doping and temperature", "of": {"carriers": "holes"}, "method": {"name": "Boltzmann equation at a constant relaxation time, on r²SCAN's bands with spin–orbit coupling and without rVV10", "program": "The DFT code and BoltzTraP2 26.3.1", "known_error": "In our only tests with gaps over 1 eV in r²SCAN, on three oxides and TiCoSb, whose gaps reach 2.2 eV, it fell short of all 14 measured coefficients, typically by a third. Our checks add no k-points between the lines that a note describes, so a value can occasionally be off by several times what they show, above all where many bands cross near an edge, as in a supercell."}, "notes": ["Each mass is that of one parabolic band with as many holes and the same conductivity or Seebeck coefficient.", "The values without an axis are for grains of all orientations side by side. In so low a symmetry the axes are the conductivity's principal ones, which are found anew at each doping and temperature.", "While one sign of carrier conducts, the coefficient depends on how the relaxation time changes with energy, and not on its length. The second set of values has scattering in proportion to the density of states, which in doped crystals missed measurements by more, nearly always falling short, and sometimes had the wrong sign.", "The highest power factor is sought among the dopings of 10¹⁷ to 10²¹ per cm³ that give the coefficient the carriers' own sign, and leave the Fermi level within 0.5 eV of the gap.", "Doping only moves the Fermi level in the static crystal's bands, which is crude at 10²¹ per cm³. Phonon drag and polarons are left out, and whether the crystal can be so doped or so heated isn't calculated.", "The remaining notes are on the crystal's structure and ground state.", "The gap in r²SCAN+rVV10 is typically 20 to 30% too narrow, by our tests."], "values": {"net_doping_per_cm3": [1e+18, 1e+19, 1e+20, 1e+21], "seebeck_coefficient_microvolt_per_K": {"300 K": [656, 458, 260, 70], "600 K": [707, 508, 309, 108], "900 K": [728, 532, 333, 130]}, "seebeck_coefficient_with_scattering_by_density_of_states_microvolt_per_K": {"300 K": [649, 450, 252, 67], "600 K": [702, 503, 304, 107], "900 K": [721, 528, 330, 127]}, "seebeck_coefficient_by_axis_microvolt_per_K": {"best conducting": {"300 K": [657, 459, 261, 74], "600 K": [709, 511, 312, 111], "900 K": [730, 533, 334, 129]}, "second": {"300 K": [649, 451, 252, 52], "600 K": [695, 496, 297, 98], "900 K": [723, 530, 332, 138]}, "third": {"300 K": [658, 459, 261, 62], "600 K": [699, 501, 301, 93], "900 K": [717, 523, 324, 120]}}, "conductivity_over_relaxation_time_1e18_per_ohm_m_s": {"300 K": [0.02, 0.2, 2.0, 18], "600 K": [0.018, 0.18, 1.7, 15], "900 K": [0.015, 0.15, 1.5, 13]}, "conductivity_over_relaxation_time_by_axis_1e18_per_ohm_m_s": {"best conducting": {"300 K": [0.047, 0.47, 4.7, 43], "600 K": [0.042, 0.42, 4.2, 38], "900 K": [0.037, 0.37, 3.7, 33]}, "second": {"300 K": [0.009, 0.09, 0.89, 7.0], "600 K": [0.0073, 0.073, 0.71, 5.8], "900 K": [0.0061, 0.061, 0.6, 5.1]}, "third": {"300 K": [0.0036, 0.036, 0.36, 3.2], "600 K": [0.0031, 0.031, 0.3, 2.6], "900 K": [0.0026, 0.026, 0.25, 2.1]}}, "undoped_seebeck_coefficient_microvolt_per_K": {"900 K": -282}, "undoped_seebeck_coefficient_with_scattering_by_density_of_states_microvolt_per_K": {"900 K": -633}, "undoped_seebeck_coefficient_by_axis_microvolt_per_K": {"best conducting": {"900 K": -49}, "second": {"900 K": -634}, "third": {"900 K": -640}}, "undoped_conductivity_over_relaxation_time_1e18_per_ohm_m_s": {"900 K": 0.00099}, "undoped_conductivity_over_relaxation_time_by_axis_1e18_per_ohm_m_s": {"best conducting": {"900 K": 0.0018}, "second": {"900 K": 0.00086}, "third": {"900 K": 0.00032}}, "undoped_carriers_of_each_sign_per_cm3": {"900 K": 2.3e+16}, "fermi_level_below_the_valence_band_top_eV": {"300 K": [-0.14, -0.08, -0.02, 0.09], "600 K": [-0.33, -0.21, -0.09, 0.07], "900 K": [-0.53, -0.35, -0.17, 0.05]}, "conductivity_mass_in_electron_masses": {"300 K": [1.4, 1.4, 1.4, 1.6], "600 K": [1.6, 1.6, 1.6, 1.8], "900 K": [1.8, 1.8, 1.9, 2.1]}, "seebeck_mass_in_electron_masses": {"300 K": [3.5, 3.5, 3.4, 2.4], "600 K": [2.6, 2.6, 2.5, 2.0], "900 K": [2.1, 2.1, 2.1, 1.7]}, "highest_power_factor_over_relaxation_time_1e10_W_per_m_K2_s": {"300 K": 16, "600 K": 24, "900 K": 26}, "doping_at_that_power_factor_per_cm3": {"300 K": 3e+20, "600 K": 4e+20, "900 K": 5e+20}, "seebeck_coefficient_at_that_power_factor_microvolt_per_K": {"300 K": 174, "600 K": 186, "900 K": 192}, "gap_of_these_bands_eV": 1.54}, "structure": {"cell": {"a": 5.675, "b": 8.088, "c": 9.677, "beta": 95.41}, "sites": [["Ba", "4e", 0.1176, 0.0357, 0.2684], ["As", "4e", 0.4768, 0.1534, 0.9713], ["S", "4e", 0.135, 0.724, 0.5059], ["S", "4e", 0.3893, 0.1255, 0.742]], "relaxed_in": "r²SCAN+rVV10", "starting_structure": "a calculated one from the Alexandria database"}, "ground_state": {"method": "r²SCAN+rVV10", "program": "dft", "energy_above_hull_meV_per_atom": 27, "magnetic_order": "none"}, "notes_on_the_results": {"notes": ["The bands have a gap of 1.54 eV, against a gap of 1.55 eV without spin–orbit coupling.", "Within 0.3 eV of their top, the valence bands have maxima at the zone-boundary point k = (0.5, 0.5, −0.5) (one valley, shared by 2 bands) and at the zone-boundary point k = (0.5, 0, 0) (one valley, 0.05 eV lower). Here k is in the reciprocal axes of the conventional cell. Valleys with a barrier of under 15 meV between them count as one. Where two bands cross, the interpolation can make the crossing look like a valley.", "The sums count the calculated bands' states within 1.2 eV of the band edges, with BoltzTraP2's limit on the Fermi function's argument (fd._FD_XMAX) set to 60. For the second set, our script finds the mean squared velocity at each energy in bins of 0.005 meV, on up to eight randomly shifted k-meshes.", "BoltzTraP2 interpolated the bands from 555 k-points that symmetry leaves distinct, and misses further points near the edges by about 1 meV. The crystal's lattice planes lie up to 9.6 Å apart, so each k-point near a band edge was put on a line of 12 across the zone, at right angles to those planes. As a check, the sums were repeated with lines of half as many, and with a Fourier series that is smoother from one line to the next, each time with other random shifts. That changes the given tables of Seebeck coefficients and conductivities by 2% or less, with a coefficient's size taken as at least 86 μV/K and at most 500.", "The undoped values hang on the gap, and the coefficient above all on the assumption that electrons and holes have the same relaxation time. At 900 K they hold only for a perfect crystal, since a real one's defects can outnumber so few carriers. At 300 and 600 K so few carriers cross the gap that they aren't given."]}, "run_times": {"this_property": ["r²SCAN single point (16 atoms, 24 k-points): 11 s on 4 vCPUs (AMD EPYC).", "r²SCAN single point (16 atoms, 90 k-points): 11 s on 16 vCPUs (AMD EPYC).", "r²SCAN single point with band energies, 2 runs (16 atoms, 24 k-points): 10 s (bands at 34 k-points) and 14 s (bands at 71 k-points) on 16 vCPUs (AMD EPYC).", "r²SCAN single point with band energies (16 atoms, 24 k-points, bands at 9 k-points): 16 s on 4 vCPUs (AMD EPYC).", "r²SCAN+SOC single point with band energies, 3 runs (16 atoms, 24 k-points): from 43 s (bands at 119 k-points) to 3.8 min (bands at 212 k-points) on 16 vCPUs, summing to 5.5 min.", "r²SCAN+SOC single point with band energies (16 atoms, 24 k-points, bands at 230 k-points): 3.6 min on 16 vCPUs (Intel Xeon).", "BoltzTraP2, band interpolation and Boltzmann transport, 3 runs (16 atoms, 10 bands): from 9 s (435 irreducible k-points) to 12 s (555 irreducible k-points) on 4 vCPUs (AMD EPYC), summing to 32 s.", "BoltzTraP2, band interpolation and search for valleys (16 atoms, 10 bands, 331 irreducible k-points): 2 s on 4 vCPUs (AMD EPYC).", "Together these used 2.7 vCPU-hours."]}}